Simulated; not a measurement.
{"formula": "FeCuAl2", "space_group": "Fm-3m", "property": "Bader charges", "method": {"name": "r²SCAN, with Bader's analysis of the density", "program": "our DFT code", "known_error": "In our tests on over 100 crystals, our DFT code's and VASP's mean charges of an element differed by 0.01 e in the median, and by about 0.3 e at most, in perchlorates, where our DFT code's match a calculation with all the electrons."}, "notes": ["A Bader charge is not an oxidation state: in a salt it's usually smaller, and in an alloy it also counts how the atoms share the space.", "Our own script averages the atoms' charges, and gives any maximum of the density on a bond between two like atoms of a non-metal or metalloid to those atoms.", "Electrons between the atoms, as in an electride, count as an atom's unless the density has a maximum there.", "The remaining notes are on the crystal's structure and ground state.", "r²SCAN puts the magnetic metals Cr, Fe and Co too low in energy beside many of their compounds, so one that has been made can seem unstable, most of all where that element is among its competing phases.", "r²SCAN can give a metal moments that are too large, or that the real one lacks, and can choose the wrong order."], "caution": "The crystal's structure or ground state is in some doubt; see the notes after the results.", "values": {"mean_charges_e": {"Fe": -1.73, "Cu": -1.39, "Al": 1.56}, "mean_basin_volumes_Å3": {"Fe": 18.9, "Cu": 16.9, "Al": 7.3}}, "structure": {"cell": {"a": 5.86}, "sites": [["Fe", "4a", 0, 0, 0], ["Cu", "4b", 0.5, 0.5, 0.5], ["Al", "8c", 0.25, 0.25, 0.25]], "relaxed_in": "r²SCAN", "starting_structure": "a calculated one from the Alexandria database"}, "ground_state": {"method": "r²SCAN", "program": "our DFT code", "energy_above_hull_meV_per_atom": 24, "magnetic_order": "antiferromagnetic"}, "notes_on_the_results": {"notes": ["The remaining notes are on the crystal's structure and ground state.", "The crystal lies 24 meV per atom above another structure of this formula, one from Alexandria in space group P4/mmm.", "In its magnetic order, a distortion strains the crystal by up to 0.4%, which is averaged out in the structure that is given."]}, "run_times": {"this_property": ["Our DFT code, r²SCAN single point with Bader charges (8 atoms, 864 k-points, spin-polarised): 60 s on 4 vCPUs (AMD EPYC)."]}}